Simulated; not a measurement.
{"formula": "FrV2SbO8", "space_group": "P-3", "property": "refractive index and optical absorption", "method": {"name": "r²SCAN by independent particles, moved to HSE06's gap, without excitons, local fields, phonons or spin–orbit coupling", "program": "dft", "known_error": "In our tests on 54 crystals with direct gaps over 1.2 eV, it missed the refractive index measured below the gap by 3% on average, while Abbe numbers were about a quarter too high, and absorption near the edge was often only half the measured."}, "notes": ["If p, d or f levels of Sb form a band edge, spin–orbit coupling mixes them, which can brighten a weak or forbidden transition, though not one that parity forbids, and can shrink the spread between polarisations.", "The onsets share the error of HSE06's gap. In our tests on 35 oxides of early transition metals to which it gave over 4 eV, HSE06's gap was always wider than the measured one, mostly an edge of absorption, by 1.0 eV on average.", "Coordinates of k are in the reciprocal axes of the conventional cell.", "The remaining notes are on the crystal's structure and ground state.", "Nearly all the compounds of Fr from which the hull is built are copies of like elements' compounds, so a missing competing phase is likelier than usual.", "In our tests on thirteen oxides of pentavalent V, the gap in r²SCAN was from 13% narrower than the measured one to 30% wider, and more often wider."], "values": {"refractive_index_at_long_wavelengths": 1.84, "electronic_permittivity": 3.38, "refractive_index_at_589_nm": 1.88, "refractive_index_at_589_nm_by_polarisation": {"across c": 1.85, "along c": 1.94}, "birefringence_at_long_wavelengths": 0.084, "birefringence_at_589_nm": 0.09, "abbe_number": 28, "onset_of_direct_absorption_at_1_per_μm_eV": 4.58, "onset_above_band_gap_eV": 0.13, "onset_of_direct_absorption_at_10_per_μm_eV": 5.17, "direct_absorption_at_589_nm_per_μm": 0, "efficiency_of_an_ideal_solar_cell_0.5_μm_thick_by_direct_absorption_percent": 0.0}, "structure": {"cell": {"a": 5.362, "c": 8.655}, "sites": [["Fr", "1a", 0, 0, 0], ["V", "2d", "1/3", "2/3", 0.306], ["Sb", "1b", 0, 0, 0.5], ["O", "2d", "1/3", "2/3", 0.1195], ["O", "6g", 0.069, 0.3242, 0.3658]], "relaxed_in": "r²SCAN", "starting_structure": "a guess, made by putting other elements into another crystal's structure, with its cell estimated from like compounds, by learned potentials and a fit to DFT's volumes"}, "ground_state": {"method": "r²SCAN", "program": "dft", "energy_above_hull_meV_per_atom": 0, "magnetic_order": "none"}, "notes_on_the_results": {"notes": ["Every transition is moved up by 1.17 eV, which makes the least direct gap 4.58 eV, as in HSE06. The band gap in HSE06 is 4.45 eV, and without phonons nothing is absorbed between the two.", "The transition across r²SCAN's least direct gap, at a point near k = (0.61, −0.37, 0.23), is weak: its Kane energy 2|p|²/m is 0.11 eV, as a mean over polarisations (0.16 across c and 0.01 along c). The first transition at that point whose mean Kane energy is 1 eV or more lies 2.14 eV higher.", "Some polarisation reaches 1 per μm at 4.58 eV, and at 4.75 eV all of them do, a spread of 0.17 eV. By axis, it is first reached at 4.58 eV across c and 4.75 eV along c.", "Up to 12 eV, the mean ε₂, smoothed by 0.1 eV, has 6 peaks, of which the lowest in energy and the most prominent are 3.9 at 6.2 eV, 4.2 at 7.3 eV, 3.6 at 8.3 eV and 5.1 at 9.6 eV."]}, "run_times": {"this_property": ["HSE06 single point with band energies (12 atoms, 24 k-points, bands at 2 k-points): 19 s on 16 vCPUs (Intel Xeon).", "r²SCAN single point with independent-particle optics, 2 runs (12 atoms, 81 k-points): 46 s (1 k-point for the optics, 32 empty bands) and 19 min (54 empty bands, k·p interpolation between the k-points) on 4 vCPUs (Intel Xeon).", "Together these used 83 vCPU-minutes."]}}